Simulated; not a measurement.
{"formula": "Tl4InF5", "space_group": "I4", "property": "Bader charges", "method": {"name": "r²SCAN, with Bader's analysis of the density", "program": "our DFT code", "known_error": "In our tests on over 100 crystals, our DFT code's and VASP's mean charges of an element differed by 0.01 e in the median, and by about 0.3 e at most, in perchlorates, where our DFT code's match a calculation with all the electrons."}, "notes": ["A Bader charge is not an oxidation state: in a salt it's usually smaller, and in an alloy it also counts how the atoms share the space.", "Our own script averages the atoms' charges, and gives any maximum of the density on a bond between two like atoms of a non-metal or metalloid to those atoms.", "The values leave out spin–orbit coupling.", "The remaining notes are on the crystal's structure and ground state.", "Without spin–orbit coupling, the gap in r²SCAN of a halide of Tl or Pb is typically about 10% too narrow.", "With spin–orbit coupling a gap in r²SCAN is usually too narrow, so it needn't be nearer the real one than the gap without."], "caution": "The crystal's structure or ground state is in some doubt; see the notes after the results.", "structure": {"cell": {"a": 8.508, "c": 5.67}, "sites": [["Tl", "8c", 0.0809, 0.2919, 0], ["In", "2a", 0, 0, 0.5546], ["F", "2a", 0, 0, 0.1736], ["F", "8c", 0.1231, 0.2431, 0.4503]], "relaxed_in": "r²SCAN", "starting_structure": "a calculated one from the Alexandria database"}, "values": {"mean_charges_e": {"Tl": 0.75, "In": 1.08, "F": -0.82}, "mean_basin_volumes_Å3": {"Tl": 28.2, "In": 21.5, "F": 14.2}}, "ground_state": {"method": "r²SCAN", "program": "our DFT code", "energy_above_hull_meV_per_atom": 83, "magnetic_order": "none"}, "notes_on_the_results": {"notes": ["The remaining notes are on the crystal's structure and ground state.", "The crystal's relaxation moved far from the starting structure."]}, "run_times": {"this_property": ["Our DFT code, r²SCAN single point with Bader charges (10 atoms, 180 k-points): 18 s on 4 vCPUs (Intel Xeon)."]}}